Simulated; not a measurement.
{"formula": "Sc6PdBi2", "space_group": "P-62m", "property": "a calculation that gave no result", "of": {"calculation": "magnetocrystalline anisotropy", "settings": {"functional": "r2SCAN", "self-consistent": false}}, "method": {"name": "magnetocrystalline anisotropy, for the crystal as relaxed in r²SCAN", "program": "dft"}, "notes": ["The remaining notes are on the crystal's structure and ground state.", "r²SCAN can give a metal moments that are too large, or that the real one lacks, and can choose the wrong order."], "structure": {"cell": {"a": 7.859, "c": 3.956}, "sites": [["Sc", "3f", 0.3966, 0, 0], ["Sc", "3g", 0.7605, 0, 0.5], ["Pd", "1a", 0, 0, 0], ["Bi", "2d", "1/3", "2/3", 0.5]], "relaxed_in": "r²SCAN", "starting_structure": "a calculated one from the Alexandria database"}, "ground_state": {"method": "r²SCAN", "program": "dft", "energy_above_hull_meV_per_atom": 23, "magnetic_order": "ferromagnetic"}, "notes_on_the_results": {"notes": ["The anisotropy is not settled, since the spins' response to spin–orbit coupling could not be solved."]}, "run_times": {"this_calculation": ["r²SCAN single point with force-theorem magnetic anisotropy, stopped by an error (9 atoms, 250 k-points, spin-polarised): 49 s on 16 vCPUs (AMD EPYC)."]}}